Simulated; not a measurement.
{"formula": "Ti6Al2O", "space_group": "P-3m1", "property": "electron–phonon coupling and superconductivity", "method": {"name": "An attempt at harmonic phonons and their coupling to the electrons by linear response in r²SCAN, without spin–orbit coupling, and then at the isotropic Eliashberg equations, with an assumed μ* of 0.13, the conventional value (arXiv:cond-mat/9604124), which we take at the phonons' root mean square energy", "program": "dft"}, "notes": ["The DFT code relaxed the crystal again in r²SCAN, where its volume is the same. Linear response gave its harmonic phonons and their coupling to the electrons, on a mesh that stands for a supercell 11 Å wide. The electrons' smearing of 0.4 eV, with which the phonons were calculated, can hide a weak charge-density wave. For the sums over the Fermi surface, the phonons and their coupling were interpolated onto a much denser mesh."], "caution": "Some of these results are doubtful; see the notes after them.", "values": {"electron_phonon_coupling_lambda": null, "superconducting_temperature_K": null}, "structure": {"cell": {"a": 5.777, "c": 4.671}, "sites": [["Ti", "6i", 0.1696, 0.8304, 0.2627], ["Al", "2d", "1/3", "2/3", 0.7553], ["O", "1a", 0, 0, 0]], "relaxed_in": "r²SCAN", "starting_structure": "a guess, made by putting other elements into another crystal's structure, and relaxing or resizing it with learned potentials"}, "ground_state": {"method": "r²SCAN", "program": "dft", "energy_above_hull_meV_per_atom": 0, "magnetic_order": "none"}, "notes_on_the_results": {"notes": ["No value is given. It is a semimetal or a poor metal, with a plasma energy of 1.5 eV in r²SCAN, whose few carriers depend too much on the functional and the mesh.", "The run's numbers follow all the same. They may be far off.", "Coupling: λ = 0.51, with 0.56 states per eV per atom at r²SCAN's Fermi level. The density of states is averaged over much less than 0.1 eV, and a mean over that range differs from it. The phonons that couple have a logarithmic mean of 17.0 meV and a root mean square of 23.1 meV, so λ⟨ω²⟩ = 271 meV². That product goes inversely as the mass of the atoms that move, so it weighs light atoms most, and compares the strength of scattering only between crystals of like masses. The highest phonon is 60.8 meV.", "Phonons under 18.2 meV give half of λ. By wavevector, the 22% of the zone that couples most strongly gives half. The three lowest of the 27 branches give 37%. By the atoms that move, Ti gives 0.43, Al gives 0.06 and O gives 0.02.", "Transition: the isotropic Eliashberg equations give 1.3 K with an assumed repulsion of μ* = 0.13 at the phonons' root mean square energy, 2.3 K with 0.10 and 0.67 K with 0.16. McMillan's formula gives 1.6 K, and Allen and Dynes's 1.6 K.", "The anisotropic equations, which let the gap vary over the Fermi surface as it can in a clean crystal, and follow the density of states away from the Fermi level, give 1.2 K. At a quarter of that temperature, the middle 90% of the states at the Fermi level have gaps of 0.11 to 0.22 meV, a spread of 60% of their mean.", "The coupling makes the electrons 1 + λ = 1.51 times as heavy, and with that their heat capacity over the temperature is γ = 17.81 mJ/(mol K²) per formula unit. The bands alone give a plasma energy of E = 1.5 eV and a Fermi speed of v = 0.15 × 10⁶ m/s, in the mean over directions. Without defects, the London penetration depth is then ħc√(1 + λ)/E = 167 nm. Mitrović's fit gives a superconducting gap of Δ = 0.199 meV for the isotropic transition, and so a coherence length of ħv/(πΔ(1 + λ)) = 103 nm.", "With an eighth of the points on the mesh for the Fermi surface, λ comes out 2% lower, and the transition within 0.1 K. The full mesh's density of states is within 3% of the converged one. The phonons' own mesh wasn't refined. The phonons were calculated directly at none of the wavevectors that would double the primitive cell, so an instability there could be missed.", "The remaining notes are on the crystal's structure and ground state.", "Learned potentials relaxed some other structures of this formula and put them higher, and DFT didn't calculate them, so one may still be lower."], "on_the_method": {"known_error": "In our tests on 39 superconductors it gave 0.3 to 5.5 times the measured transition temperature, and typically 1.3 times, on 20 its λ was typically 1.5 times the value inferred from experiment, and a few metals that hardly superconduct, or don't, got transitions of up to 12 K. Those runs had passed the checks that this one failed."}}, "run_times": {"this_property": ["r²SCAN single point, 2 runs (9 atoms): 5 s (80 k-points) and 8 s (825 k-points) on 4 vCPUs (AMD EPYC).", "r²SCAN relaxation (9 atoms, 384 k-points, 2 steps): 6 s on 16 vCPUs (AMD EPYC).", "r²SCAN DFPT electron–phonon coupling with its ground state, Boltzmann resistivity and Eliashberg equations (9 atoms, 243 k-points, 9-point q-mesh, 4,608-point fine k- and q-mesh): 97 min on 60 vCPUs (Intel Xeon).", "Together these used 97 vCPU-hours."]}}